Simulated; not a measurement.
{"formula": "Rb2Rh(IO3)6", "space_group": "R-3", "property": "electric field gradients and quadrupole couplings", "method": {"name": "r²SCAN", "program": "dft", "known_error": "In our tests on 74 crystals, none a known magnet or with a U, 83 quadrupole couplings lay typically 10% from the measured ones, but small ones can be far off, and in four salts with nearly degenerate d orbitals Fe's Mössbauer splittings were mostly 1.6 to 3 times too large."}, "notes": ["The gradients are for atoms at rest. Vzz is the tensor's principal value of largest size. A coupling is the size of eQVzz/h, for the isotope's tabulated quadrupole moment Q (Stone, IAEA, INDC(NDS)-0833, 2021). A site's number counts its element's sites in the structure's order.", "Spin–orbit coupling is left out, which can move the gradients at and beside I. In our tests it moved some heavy elements' by next to nothing, and Bi's in Bi₂Se₃ by over half.", "The gradients are those of the magnetic state, whose order, uneven filling of the orbitals or slight distortion can give a site a gradient or an asymmetry that the structure's symmetry forbids. Where it makes a site's atoms differ, the largest is given. An NQR line leaves out the hyperfine field of that order, which would split it.", "The remaining notes are on the crystal's structure and ground state.", "The magnetic orders were compared without spin–orbit coupling, which is strong on Rh, and can change which is lowest.", "r²SCAN can choose the wrong magnetic order, or give one to a crystal that really has none."], "caution": "The crystal's structure or ground state is in some doubt; see the notes after the results.", "values": {"sites": {"Rb": {"Vzz_1e21_V_per_m2": 4.43, "asymmetry": 0.0, "isotope": "87Rb", "quadrupole_coupling_size_MHz": 14.3, "highest_NQR_line_MHz": 7.15}, "Rh": {"Vzz_1e21_V_per_m2": 18.7, "asymmetry": 0.0}, "I": {"Vzz_1e21_V_per_m2": -54.4, "asymmetry": 0.3, "Vzz_axis": "at 54° to its shortest bond (to O)", "isotope": "127I", "quadrupole_coupling_size_MHz": 906, "highest_NQR_line_MHz": 267}, "O1": {"Vzz_1e21_V_per_m2": 14.1, "asymmetry": 0.03, "isotope": "17O", "quadrupole_coupling_size_MHz": 8.71, "highest_NQR_line_MHz": 2.61}, "O2": {"Vzz_1e21_V_per_m2": 15.5, "asymmetry": 0.16, "isotope": "17O", "quadrupole_coupling_size_MHz": 9.58, "highest_NQR_line_MHz": 2.86}, "O3": {"Vzz_1e21_V_per_m2": 13.2, "asymmetry": 0.58, "isotope": "17O", "quadrupole_coupling_size_MHz": 8.19, "highest_NQR_line_MHz": 2.32}}}, "structure": {"cell": {"a": 11.422, "c": 11.476}, "sites": [["Rb", "6c", 0, 0, 0.3317], ["Rh", "3a", 0, 0, 0], ["I", "18f", 0.023, 0.414, 0.7743], ["O", "18f", 0.0483, 0.5713, 0.3616], ["O", "18f", 0.0625, 0.5352, 0.1231], ["O", "18f", 0.0872, 0.1605, 0.103]], "relaxed_in": "r²SCAN", "starting_structure": "a guess, made by putting other elements into another crystal's structure, and relaxing or resizing it with learned potentials"}, "ground_state": {"method": "r²SCAN", "program": "dft", "energy_above_hull_meV_per_atom": 0, "magnetic_order": "antiferromagnetic"}, "notes_on_the_results": {"notes": ["By Löwdin's projections, I's p orbital along the axis of Vzz holds 1.14 electrons, and the two across it 0.85 each on average. These counts move charge from anions to cations, so they compare only between sites with like neighbours, and to about 0.03 electron. In our tests such counts followed large changes of a gradient, but not always those of about 10%.", "The remaining notes are on the crystal's structure and ground state.", "The spins lie 7.6 Å or more apart and hardly couple, so they would be paramagnetic at all but the lowest temperatures.", "The ground state's band edges weren't searched for again with spin–orbit coupling, so its gap with that may be too wide.", "Without a U, the gap in r²SCAN of a compound with moments on an open d shell can be several times too narrow."]}, "run_times": {"this_property": ["r²SCAN single point with electric field gradients (54 atoms, 50 k-points, spin-polarised): 64 s on 16 vCPUs (Intel Xeon).", "r²SCAN single point (54 atoms, 50 k-points, spin-polarised): 51 s on 16 vCPUs (AMD EPYC).", "Together these used 31 vCPU-minutes."]}}